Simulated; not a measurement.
{"formula": "BaF2", "space_group": "Fm-3m", "property": "the optical frequencies, with the atoms that move in each", "method": {"name": "lattice dynamics at Γ, starting from the crystal as relaxed in revPBE", "program": "our DFT code", "run_in": "revPBE", "as_run": ["Our DFT code calculated the vibrations at Γ by perturbation theory in revPBE, for the relaxed crystal."], "in_general": "The harmonic frequencies at the zone centre of the primitive cell are calculated in the ground state's own method and magnetic order, for a metal or an insulator. They leave out the longitudinal shift, anharmonicity and the rest of the zone, so they can't show that a crystal is stable. Against 15 or more crystals' measurements, r²SCAN's and HSE06's highest frequency was typically 2 or 3% off, more if soft. Our DFT code gives the force constants, or VASP the forces on displaced atoms, from which our own scripts take them. The scripts impose the crystal's symmetry and the acoustic sum rule, and find the modes."}, "notes": ["Our DFT code calculated the vibrations at Γ by perturbation theory in revPBE, for the relaxed crystal."], "structure": {"cell": {"a": 6.331}, "sites": [["Ba", "4a", 0, 0, 0], ["F", "8c", 0.25, 0.25, 0.25]], "relaxed_in": "revPBE", "starting_structure": "a measured one from the Crystallography Open Database"}, "values": {"lowest_optical_vibration_at_Γ_in_cm⁻¹": 146, "highest_vibration_at_Γ_without_the_longitudinal_shift_in_cm⁻¹": 218}, "notes_on_the_results": {"notes": ["Optical vibrations at Γ in cm⁻¹, each with the element that has the largest share of its kinetic energy: 146 (×3, 78% F), 218 (×3, 100% F). In a polar crystal these are the transverse frequencies.", "Each element's frequency in cm⁻¹, if one of its atoms moved in every primitive cell, all in step, with the other atoms held, as a root mean square over sites and directions: Ba 68 and F 179. The root mean square of all the frequencies at Γ, with the three acoustic ones as zero, is 152 cm⁻¹."]}, "run_times": {"this_calculation": ["Our DFT code, revPBE DFPT Γ-point phonons with their ground state (3 atoms, 5×5×5 k-mesh): 3 s on 4 vCPUs (Intel Xeon)."]}}